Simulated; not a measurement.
{"material": "Al₃Sc(111) on ZrSi₂(001) (C49 structure)", "family": "metal films on silicides and a germanide", "design": {"metal": "Al3Sc(111)", "substrate": "ZrSi2(001)"}, "interface": "Al₃Sc(111) on ZrSi₂(001) (C49 structure)", "metal_structure": "L1₂", "model": "A clean film on a clean face, at 0 K. It is strained to a common cell with at least six of its atoms to a layer, and never to a smaller one or a multiple of that, even where the two lattices match, so it usually meets the face at many different sites. The work of adhesion is the work to part them, or twice the metal's surface energy if that is less. The contact angle follows from it by the Young–Dupré equation.", "method": "r²SCAN+rVV10 with PAW at 450 eV, in the DFT code. The learned potential PET-MAD searched for the face's reconstruction and the film's placing, and DFT relaxed the lowest that it found, with the ceramic's lower half held and the film's outer layers rigid. There is no dipole correction. Each material's crystal and surface energy, and an insulator's band edges, were calculated once beforehand, and aren't among this design's timed runs.", "check_against_measurements": {"summary": "No measurement of wetting was found for these crystals, so the values are unchecked. On insulating oxides and halides, the same method's changes were 0.73 J/m² off, against 0.84 for predicting none.", "properties": {}}, "known_limit": "The work to part is the strained film's, while the metal's surface energy is the unstrained one. The contact angle, the cap on the work of adhesion and any interface energy therefore mix the two, and may be biased where the strain changes the film's area by over 5%, as it does in this cell. The size of that bias wasn't calculated.", "warnings": ["To fit the cell, the film is strained by over 7% in one direction, far more than a thick film would hold. The work to part is that strained film's, while the metal's surface energy, which sets the contact angle and caps the work of adhesion, is the unstrained one.", "The film is perfectly ordered, and none of its elements is let gather at a face. Its contact angle is only formal."], "work_of_adhesion_J_per_m2": 2.27, "work_to_part_J_per_m2": 2.27, "work_to_part_before_sides_relax_J_per_m2": 2.58, "work_to_part_by_PET_MAD_J_per_m2": 2.14, "given_back_as_sides_relax_J_per_m2": {"film": 0.2, "ceramic": 0.1}, "contact_angle_degrees": 59, "metal_surface_energy_J_per_m2": 1.5, "ceramic_surface_energy_mean_of_both_faces_J_per_m2": 1.75, "first_layer_above_highest_ceramic_atom_angstrom": 2.16, "first_layer_to_nearest_ceramic_atom": {"Al–Zr": {"least_angstrom": 2.75, "mean_angstrom": 3.31, "film_atoms": 12, "film_atoms_near_the_least": 4, "near_means_within_angstrom": 0.35}, "Al–Si": {"least_angstrom": 2.46, "mean_angstrom": 2.8, "film_atoms": 12, "film_atoms_near_the_least": 10, "near_means_within_angstrom": 0.35}, "Sc–Zr": {"least_angstrom": 3.03, "mean_angstrom": 3.33, "film_atoms": 4, "film_atoms_near_the_least": 2, "near_means_within_angstrom": 0.35}, "Sc–Si": {"least_angstrom": 2.72, "mean_angstrom": 2.79, "film_atoms": 4, "film_atoms_near_the_least": 4, "near_means_within_angstrom": 0.35}}, "in_the_top_angstrom_of_a_cell_of_the_bare_face": "2 Si and 1 Zr", "area_angstrom2": 109.1, "film_principal_strains": [0.0271, -0.0785], "angle_as_laid_between_film_shortest_in_plane_bond_and_face_shortest_repeat_degrees": 20.1, "k_mesh": [3, 2, 1], "crystals": ["ZrSi₂ is indexed in Cmcm, with a = 3.685 Å, b = 14.809 Å, c = 3.661 Å, as DFT relaxed it. It started from the Crystallography Open Database's entry 1532424, which PET-MAD relaxed first.", "Al₃Sc is indexed in Pm-3m, with a = 4.079 Å, as DFT relaxed it. It started from the Materials Project's entry mp-2121, which PET-MAD relaxed first."], "structure_relaxed_by_PET_MAD": {"cell_angstrom": [[-8.52, -3.576, 0.0], [4.961, -10.727, 0.0], [0.0, 0.0, 29.846]], "elements": ["Zr", "Zr", "Zr", "Zr", "Si", "Si", "Si", "Si", "Si", "Si", "Si", "Si", "Zr", "Zr", "Zr", "Zr", "Si", "Si", "Si", "Si", "Si", "Si", "Si", "Si", "Zr", "Zr", "Zr", "Zr", "Si", "Si", "Si", "Si", "Si", "Si", "Si", "Si", "Zr", "Zr", "Zr", "Zr", "Si", "Si", "Si", "Si", "Si", "Si", "Si", "Si", "Zr", "Zr", "Zr", "Zr", "Si", "Si", "Si", "Si", "Si", "Si", "Si", "Si", "Zr", "Zr", "Zr", "Zr", "Si", "Si", "Si", "Si", "Si", "Si", "Si", "Si", "Al", "Al", "Al", "Al", "Al", "Al", "Al", "Al", "Al", "Al", "Al", "Al", "Sc", "Sc", "Sc", "Sc", "Al", "Al", "Al", "Al", "Al", "Al", "Al", "Al", "Al", "Al", "Al", "Al", "Sc", "Sc", "Sc", "Sc", "Al", "Al", "Al", "Al", "Al", "Al", "Al", "Al", "Al", "Al", "Al", "Al", "Sc", "Sc", "Sc", "Sc", "Al", "Al", "Al", "Al", "Al", "Al", "Al", "Al", "Al", "Al", "Al", "Al", "Sc", "Sc", "Sc", "Sc"], "positions_angstrom": [[-4.159, -10.356, 5.695], [-3.269, -6.781, 5.695], [-2.379, -3.205, 5.695], [3.472, -10.356, 5.695], [-0.818, -5.492, 5.5], [0.072, -1.917, 5.5], [-2.597, -12.644, 5.5], [-1.707, -9.068, 5.5], [-5.762, -8.059, 5.736], [-4.872, -4.483, 5.736], [0.978, -11.634, 5.736], [1.868, -8.059, 5.736], [0.578, -3.941, 7.399], [-7.052, -3.941, 7.399], [-1.202, -11.092, 7.399], [-0.312, -7.516, 7.399], [-2.962, -8.755, 7.464], [-2.073, -5.18, 7.464], [-1.183, -1.604, 7.464], [-3.852, -12.33, 7.464], [2.254, -6.256, 7.385], [-5.376, -6.256, 7.385], [-4.486, -2.681, 7.385], [1.364, -9.832, 7.385], [-4.187, -10.349, 9.293], [-3.298, -6.773, 9.293], [-2.408, -3.198, 9.293], [3.443, -10.349, 9.293], [-0.587, -5.549, 9.293], [0.302, -1.974, 9.293], [-2.366, -12.7, 9.293], [-1.477, -9.125, 9.293], [-5.813, -8.046, 9.293], [-4.923, -4.47, 9.293], [0.928, -11.622, 9.293], [1.818, -8.046, 9.293], [0.619, -3.956, 11.126], [-7.015, -3.945, 11.108], [-1.151, -11.1, 11.13], [-0.258, -7.527, 11.123], [-2.981, -8.743, 11.133], [-2.102, -5.185, 11.139], [-1.216, -1.609, 11.13], [-3.889, -12.316, 11.131], [2.263, -6.252, 11.098], [-5.371, -6.246, 11.106], [-4.48, -2.677, 11.09], [1.378, -9.825, 11.105], [-4.185, -10.322, 12.967], [-3.297, -6.788, 12.985], [-2.412, -3.212, 12.978], [3.464, -10.378, 12.974], [-0.633, -5.568, 12.989], [0.278, -1.961, 12.957], [-2.405, -12.692, 12.961], [-1.497, -9.09, 12.971], [-5.819, -8.032, 13.003], [-4.951, -4.435, 12.98], [0.92, -11.645, 13.027], [1.823, -8.019, 13.03], [0.565, -3.928, 14.705], [-7.076, -3.926, 14.753], [-1.226, -11.066, 14.708], [-0.279, -7.534, 14.808], [-2.879, -8.856, 14.987], [-2.092, -5.192, 14.91], [-1.132, -1.71, 14.95], [-3.882, -12.3, 14.841], [2.267, -6.187, 14.81], [-5.411, -6.156, 14.664], [-4.531, -2.646, 14.802], [1.416, -9.842, 14.672], [-4.525, -9.138, 17.083], [-1.416, -4.608, 17.213], [-2.064, -14.512, 17.523], [0.87, -10.072, 17.084], [-5.74, -6.644, 17.111], [2.25, -12.824, 17.042], [-3.116, -11.955, 17.151], [-0.178, -7.527, 17.564], [-2.832, -6.934, 16.752], [0.136, -2.438, 17.106], [-0.478, -12.381, 17.131], [2.476, -7.873, 16.848], [1.275, -5.302, 17.319], [-4.246, -4.354, 17.079], [3.657, -10.462, 16.832], [-1.817, -9.601, 17.388], [1.237, -6.828, 19.673], [-4.266, -5.92, 19.553], [3.733, -12.196, 19.446], [-1.781, -11.331, 19.628], [-0.012, -4.136, 19.621], [-0.534, -13.977, 19.6], [2.467, -9.493, 19.492], [-3.065, -8.57, 19.626], [2.744, -4.592, 19.601], [-2.769, -3.677, 19.544], [5.17, -9.946, 19.6], [-0.291, -9.087, 19.684], [-1.55, -6.344, 19.627], [1.53, -1.946, 19.67], [0.984, -11.746, 19.582], [3.973, -7.246, 19.509], [1.445, -3.537, 21.99], [0.906, -13.37, 21.99], [3.926, -8.9, 21.99], [-1.574, -8.007, 21.99], [2.686, -6.219, 21.99], [-2.814, -5.325, 21.99], [5.166, -11.582, 21.99], [-0.334, -10.688, 21.99], [-0.064, -5.772, 21.99], [-5.565, -4.878, 21.99], [2.416, -11.135, 21.99], [-3.084, -10.241, 21.99], [-4.324, -7.56, 21.99], [-1.305, -3.09, 21.99], [-1.844, -12.923, 21.99], [1.176, -8.454, 21.99], [-4.414, -9.198, 24.346], [-1.394, -4.729, 24.346], [-1.934, -14.562, 24.346], [1.086, -10.092, 24.346], [-5.654, -6.517, 24.346], [2.326, -12.774, 24.346], [-3.174, -11.88, 24.346], [-0.154, -7.411, 24.346], [-2.904, -6.964, 24.346], [0.115, -2.494, 24.346], [-0.424, -12.327, 24.346], [2.596, -7.858, 24.346], [1.356, -5.176, 24.346], [-4.145, -4.282, 24.346], [3.836, -10.539, 24.346], [-1.664, -9.645, 24.346]]}, "structure_relaxed_by_DFT": {"cell_angstrom": [[-8.52, -3.576, 0.0], [4.961, -10.727, 0.0], [0.0, 0.0, 29.846]], "elements": ["Zr", "Zr", "Zr", "Zr", "Si", "Si", "Si", "Si", "Si", "Si", "Si", "Si", "Zr", "Zr", "Zr", "Zr", "Si", "Si", "Si", "Si", "Si", "Si", "Si", "Si", "Zr", "Zr", "Zr", "Zr", "Si", "Si", "Si", "Si", "Si", "Si", "Si", "Si", "Zr", "Zr", "Zr", "Zr", "Si", "Si", "Si", "Si", "Si", "Si", "Si", "Si", "Zr", "Zr", "Zr", "Zr", "Si", "Si", "Si", "Si", "Si", "Si", "Si", "Si", "Zr", "Zr", "Zr", "Zr", "Si", "Si", "Si", "Si", "Si", "Si", "Si", "Si", "Al", "Al", "Al", "Al", "Al", "Al", "Al", "Al", "Al", "Al", "Al", "Al", "Sc", "Sc", "Sc", "Sc", "Al", "Al", "Al", "Al", "Al", "Al", "Al", "Al", "Al", "Al", "Al", "Al", "Sc", "Sc", "Sc", "Sc", "Al", "Al", "Al", "Al", "Al", "Al", "Al", "Al", "Al", "Al", "Al", "Al", "Sc", "Sc", "Sc", "Sc", "Al", "Al", "Al", "Al", "Al", "Al", "Al", "Al", "Al", "Al", "Al", "Al", "Sc", "Sc", "Sc", "Sc"], "positions_angstrom": [[-4.159, -10.356, 5.695], [-3.269, -6.781, 5.695], [-2.379, -3.205, 5.695], [3.472, -10.356, 5.695], [-0.818, -5.492, 5.5], [0.072, -1.917, 5.5], [-2.597, -12.644, 5.5], [-1.707, -9.068, 5.5], [-5.762, -8.059, 5.736], [-4.872, -4.483, 5.736], [0.978, -11.634, 5.736], [1.868, -8.059, 5.736], [0.578, -3.941, 7.399], [-7.052, -3.941, 7.399], [-1.202, -11.092, 7.399], [-0.312, -7.516, 7.399], [-2.962, -8.755, 7.464], [-2.073, -5.18, 7.464], [-1.183, -1.604, 7.464], [-3.852, -12.33, 7.464], [2.254, -6.256, 7.385], [-5.376, -6.256, 7.385], [-4.486, -2.681, 7.385], [1.364, -9.832, 7.385], [-4.187, -10.349, 9.293], [-3.298, -6.773, 9.293], [-2.408, -3.198, 9.293], [3.443, -10.349, 9.293], [-0.587, -5.549, 9.293], [0.302, -1.974, 9.293], [-2.366, -12.7, 9.293], [-1.477, -9.125, 9.293], [-5.813, -8.046, 9.293], [-4.923, -4.47, 9.293], [0.928, -11.622, 9.293], [1.818, -8.046, 9.293], [0.613, -3.95, 11.121], [-7.016, -3.947, 11.111], [-1.16, -11.101, 11.123], [-0.27, -7.531, 11.128], [-2.976, -8.741, 11.12], [-2.088, -5.184, 11.138], [-1.197, -1.615, 11.126], [-3.88, -12.329, 11.115], [2.259, -6.248, 11.103], [-5.365, -6.243, 11.112], [-4.479, -2.674, 11.099], [1.377, -9.832, 11.107], [-4.172, -10.336, 12.954], [-3.27, -6.792, 13.008], [-2.381, -3.222, 12.997], [3.487, -10.379, 12.966], [-0.601, -5.576, 12.968], [0.279, -1.96, 12.951], [-2.424, -12.685, 12.948], [-1.522, -9.095, 12.953], [-5.795, -8.031, 12.98], [-4.933, -4.438, 12.968], [0.944, -11.651, 13.006], [1.839, -8.034, 13.004], [0.604, -3.927, 14.672], [-7.046, -3.914, 14.725], [-1.218, -11.064, 14.669], [-0.244, -7.571, 14.771], [-2.849, -8.861, 14.963], [-1.999, -5.216, 14.888], [-1.096, -1.686, 14.941], [-3.904, -12.313, 14.82], [2.28, -6.192, 14.781], [-5.392, -6.142, 14.655], [-4.54, -2.623, 14.778], [1.45, -9.855, 14.667], [-4.518, -9.129, 17.038], [-1.418, -4.621, 17.212], [-2.041, -14.524, 17.486], [0.885, -10.08, 17.074], [-5.74, -6.64, 17.108], [2.256, -12.829, 17.034], [-3.074, -11.982, 17.115], [-0.175, -7.527, 17.521], [-2.806, -6.938, 16.75], [0.141, -2.454, 17.092], [-0.455, -12.386, 17.107], [2.487, -7.876, 16.828], [1.274, -5.297, 17.288], [-4.23, -4.363, 17.007], [3.679, -10.489, 16.876], [-1.807, -9.619, 17.363], [1.228, -6.818, 19.649], [-4.278, -5.913, 19.518], [3.714, -12.195, 19.441], [-1.787, -11.336, 19.602], [-0.017, -4.143, 19.604], [-0.53, -13.98, 19.579], [2.448, -9.481, 19.477], [-3.073, -8.582, 19.603], [2.739, -4.589, 19.568], [-2.788, -3.679, 19.512], [5.167, -9.947, 19.564], [-0.298, -9.081, 19.662], [-1.551, -6.35, 19.576], [1.518, -1.943, 19.614], [0.978, -11.731, 19.53], [3.976, -7.254, 19.421], [1.43, -3.53, 21.952], [0.891, -13.363, 21.952], [3.91, -8.893, 21.952], [-1.59, -8.0, 21.952], [2.67, -6.212, 21.952], [-2.83, -5.318, 21.952], [5.151, -11.575, 21.952], [-0.349, -10.681, 21.952], [-0.08, -5.765, 21.952], [-5.58, -4.871, 21.952], [2.401, -11.128, 21.952], [-3.1, -10.234, 21.952], [-4.34, -7.553, 21.952], [-1.32, -3.083, 21.952], [-1.859, -12.916, 21.952], [1.16, -8.446, 21.952], [-4.43, -9.191, 24.307], [-1.41, -4.722, 24.307], [-1.949, -14.555, 24.307], [1.071, -10.085, 24.307], [-5.67, -6.51, 24.307], [2.311, -12.767, 24.307], [-3.189, -11.873, 24.307], [-0.17, -7.404, 24.307], [-2.92, -6.957, 24.307], [0.1, -2.487, 24.307], [-0.439, -12.32, 24.307], [2.58, -7.85, 24.307], [1.34, -5.169, 24.307], [-4.16, -4.275, 24.307], [3.821, -10.532, 24.307], [-1.68, -9.638, 24.307]]}, "run_times": ["search of a film's placings with PET-MAD (136 atoms): 100 s on 16 vCPUs (AMD EPYC).", "r²SCAN+rVV10 relaxation of a slab, 5 runs (64 to 136 atoms): 49 to 164 s each on 16 vCPUs (AMD EPYC)."]}